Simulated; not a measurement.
{"formula": "TiV8W3", "space_group": "P3m1", "property": "orbital make-up of the electronic states", "method": {"name": "r²SCAN, with Löwdin's projections of the states", "program": "our DFT code", "known_error": "In our tests on 61 crystals, our DFT code and VASP agreed within 0.05 eV on a centre and 1 point on a share nine times in ten, but another choice of orbitals often changes a share by 10 to 60% of itself, and typically moves a centre by 0.1 eV, or by 0.3 for an early metal's d and 0.7 for a metal's p."}, "notes": ["Our DFT code projects the states on free atoms' orbitals, made orthogonal by Löwdin's method, and our own script averages over energy, so counts and shares are approximate.", "A shell's centre is the mean energy of the middle 80% of its filled states, over all its element's atoms, and its marks are the means around their 10% and 90% points. Its count includes its share of the bonds, so a formally empty shell has one too.", "Energies are from the Fermi level, and states are counted down to −17 eV. A shell may have gaps between its marks, so its centre is a mean and needn't be a level. Weight in a distant band can pull a mark far out, and the centre too.", "Densities of states are of both spins, and are converged to about 5%, except beside narrow peaks and in dips. Those at the Fermi level are averaged over about 0.1 eV, so beside a steep edge they take in its tail.", "The rest of the states lies in shells that aren't named, such as most elements' outer s, or in no orbital, as between the atoms. Most metals' empty p shells aren't projected on, so their neighbours' counts and shares take in part of that weight.", "These states are calculated without spin–orbit coupling, which would split W 5d."], "values": {"filled_shells": {"Ti 3d": {"electrons_per_atom": 2.8, "centre_eV": -1.31, "lower_mark_eV": -3.3, "upper_mark_eV": -0.5}, "V 3d": {"electrons_per_atom": 4.0, "centre_eV": -1.64, "lower_mark_eV": -3.5, "upper_mark_eV": -0.5}, "W 5d": {"electrons_per_atom": 5.0, "centre_eV": -2.14, "lower_mark_eV": -3.8, "upper_mark_eV": -0.9}}, "states_at_the_fermi_level_per_eV_per_atom": 0.53, "mean_states_per_eV_per_atom_in_ranges_from_the_fermi_level": {"−1.5 to 0 eV": 1.4, "−0.3 to 0 eV": 0.54, "0 to 0.3 eV": 0.51, "0 to 1.5 eV": 1.02}, "shares_at_the_fermi_level_percent": {"V 3d": 70, "W 5d": 11, "Ti 3d": 4, "the rest": 14}, "states_at_the_fermi_level_per_eV_per_atom_of_its_element": {"Ti 3d": 0.28, "V 3d": 0.56, "W 5d": 0.24}}, "structure": {"cell": {"a": 4.956, "c": 8.001}, "sites": [["Ti", "1a", 0, 0, 0], ["V", "1b", "1/3", "2/3", 0.0621], ["V", "1b", "1/3", "2/3", 0.5623], ["V", "3d", 0.164, 0.836, 0.3142], ["V", "3d", 0.5028, 0.4972, 0.811], ["W", "1a", 0, 0, 0.6222], ["W", "1c", "2/3", "1/3", 0.1242], ["W", "1c", "2/3", "1/3", 0.5016]], "relaxed_in": "r²SCAN", "starting_structure": "a calculated one from the Alexandria database"}, "ground_state": {"method": "r²SCAN", "program": "our DFT code", "energy_above_hull_meV_per_atom": 7, "magnetic_order": "none"}, "notes_on_the_results": {"notes": ["Within 1.5 eV of the Fermi level the density of states, per eV and atom and averaged over about 0.1 eV, is highest (1.97) at −1.05 eV. It stays above half of that from −2.33 to −0.38 eV, which reaches beyond those 1.5 eV. Within 1.5 eV of the Fermi level it is lowest (0.50) at +0.20 eV."]}, "run_times": {"this_property": ["Our DFT code, r²SCAN single point with density of states (12 atoms, 320 k-points, 1,800-point k-mesh for the density of states): 52 s on 16 vCPUs (AMD EPYC)."]}}